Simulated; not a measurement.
{"formula": "Rb2NaEuBr6", "space_group": "Fm-3m", "property": "refractive index and optical absorption", "method": {"name": "r²SCAN+rVV10 by independent particles, moved to HSE06's gap, without excitons, local fields, phonons or spin–orbit coupling", "program": "dft", "known_error": "We have no test on magnets, and in our tests on 54 other crystals with direct gaps over 1.2 eV, it missed the refractive index measured below the gap by 3% on average."}, "notes": ["Spin–orbit coupling, which is left out, splits a partly filled f shell, and may change the gap and this spectrum markedly.", "The onsets share the error of HSE06's gap. We have no test on trivalent europium, whose empty 4f level may set the gap, and in our tests on three chalcogenides of divalent europium, whose gaps start from 4f levels, HSE06 was 1 to 1.5 eV narrower than the measured gap.", "The remaining notes are on the crystal's structure and ground state.", "r²SCAN puts Eu's filled 4f levels too high, which narrows the gap of a compound of divalent Eu or closes it, and its volume can be 5% too small. It also binds trivalent Eu too weakly, by about 0.6 eV for each Eu atom beyond its usual error, in our test against measurement.", "Beside the open 4f shell of trivalent Ce, Eu or Yb, the gap in r²SCAN+rVV10 usually opens at the 4f levels, and was 4 to 8 times too narrow in our tests on five oxides.", "r²SCAN+rVV10 can choose the wrong magnetic order, or give one to a crystal that really has none."], "caution": "Some of these results are doubtful; see the notes after them.", "structure": {"cell": {"a": 11.236}, "sites": [["Rb", "8c", 0.25, 0.25, 0.25], ["Na", "4a", 0, 0, 0], ["Eu", "4b", 0.5, 0.5, 0.5], ["Br", "24e", 0.2497, 0, 0]], "relaxed_in": "r²SCAN+rVV10", "starting_structure": "a calculated one from the Alexandria database"}, "values": {"refractive_index_at_long_wavelengths": 1.82, "electronic_permittivity": 3.31, "refractive_index_at_589_nm": 1.66, "abbe_number": null, "onset_of_direct_absorption_at_1_per_μm_eV": 1.69, "onset_above_band_gap_eV": 0.1, "onset_of_direct_absorption_at_10_per_μm_eV": 1.77, "direct_absorption_at_589_nm_per_μm": 7.4, "efficiency_of_an_ideal_solar_cell_0.5_μm_thick_by_direct_absorption_percent": 27.5}, "ground_state": {"method": "r²SCAN+rVV10", "program": "dft", "energy_above_hull_meV_per_atom": 55, "magnetic_order": "antiferromagnetic", "kind_of_order_is_decided_in_this_method": false}, "notes_on_the_results": {"notes": ["Every transition is moved up by 1.33 eV, which makes the least direct gap 1.62 eV, as in HSE06. The band gap in HSE06 is 1.59 eV, and without phonons nothing is absorbed between the two.", "The transition across r²SCAN+rVV10's least direct gap is forbidden or nearly so: its Kane energy 2|p|²/m is under 0.01 eV. No transition at that point up to 3.0 eV higher has a mean Kane energy of 1 eV.", "The polarisations' onsets lie close together: their spread, from where one reaches 1 per μm to where all do, is 0.07 eV.", "Up to 9 eV, the mean ε₂, smoothed by 0.1 eV, has peaks of 2.1 at 1.9 eV, 0.59 at 3.1 eV, 2.8 at 7.0 eV and 2.6 at 8.0 eV.", "Light of 589 nm lies above the direct gap, so the index there is the real part of a complex one, which we haven't tested and which can change fast with the wavelength. The mean index doesn't rise from 656 nm to 486, where it is 1.81 and 1.63, so it has no Abbe number.", "Sunlight (AM1.5G) offers 25.8 mA/cm² above the band gap of 1.59 eV, of which a film 500 nm thick on a mirror, with no reflection at its front, absorbs 23.2. With only the radiative loss of a perfect absorber with that gap, a film's efficiency would be 27.5%. That is as uncertain as the absorption near the edge.", "The shift exceeds the gap that it corrects, so the strength of the absorption near the edge is uncertain. Where that absorption is strong, the index is uncertain too, even at long wavelengths. In a magnet one shift for all transitions is crude, and those within an ion's own shell, which colour many such crystals, are missing. Its magnetic order, with its orbitals, has less symmetry than the given structure, and so adds to any difference between polarisations. Domains, or warmth, would average that part out. r²SCAN+rVV10 misplaces the f levels of Eu, so the transitions from or to them are unreliable.", "The order of its spins splits polarisations that the given structure makes alike, so the spread of the onsets is unsure, and the birefringence may owe something to that order.", "The remaining notes are on the crystal's structure and ground state.", "Its Eu has a moment of about 6 μB, which marks it as trivalent, or nearly so. The real trivalent ion has no moment in its ground state, since its orbital moment, which is left out here, cancels its spin. r²SCAN+rVV10 also puts its one empty majority-spin 4f level at or just above the Fermi level, which closes any real gap or makes it far too narrow.", "The magnetic order is undecided, since the lowest states are too close to rank with confidence. The spins lie 7.9 Å or more apart and hardly couple, so they would be paramagnetic at all but the lowest temperatures.", "A distortion to a lower symmetry strains the crystal by up to 1.8% and shifts atoms by up to 0.04 Å, which is averaged out in the structure that is given."]}, "run_times": {"this_property": ["HSE06 single point with band energies (20 atoms, 15 k-points, bands at 6 k-points, spin-polarised): 42 s on 32 vCPUs (AMD EPYC).", "r²SCAN+rVV10 single point with independent-particle optics (20 atoms, 64 k-points, 230 bands, k·p interpolation between the k-points, spin-polarised): 2.7 min on 16 vCPUs (Intel Xeon).", "r²SCAN+rVV10 single point with independent-particle optics (20 atoms, 64 k-points, 1 k-point for the optics, 51 empty bands, spin-polarised): 47 s on 16 vCPUs (AMD EPYC).", "Together these used 78 vCPU-minutes."]}}